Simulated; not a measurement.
{"formula": "Sr2MgTe3", "space_group": "Pnma", "property": "effective masses", "method": {"name": "r²SCAN+rVV10 without spin–orbit coupling or phonons, as the bare bands' conductivity masses, averaged over each edge's carriers at 300 K", "program": "The DFT code and BoltzTraP2 26.3.1", "known_error": "In our tests against HSE06 with spin–orbit coupling, r²SCAN's mean masses were 8% off for the electrons of 12 semiconductors and 13% off for the holes of nine, which were mostly too light."}, "notes": ["A carrier's mass is the harmonic mean over directions.", "The distance to the next band is the least at one k-point, among the states within 0.1 eV of the edge.", "Spin–orbit coupling on its heavy atoms can change the masses markedly.", "The remaining notes are on the crystal's structure and ground state.", "The gap in r²SCAN+rVV10 is typically 20 to 30% too narrow, by our tests.", "With spin–orbit coupling a gap in r²SCAN+rVV10 is usually too narrow, so it needn't be nearer the real one than the gap without."], "caution": "The crystal's structure or ground state is in some doubt; see the notes after the results.", "structure": {"cell": {"a": 9.527, "b": 4.583, "c": 18.557}, "sites": [["Sr", "4c", 0.0719, 0.25, 0.2148], ["Sr", "4c", 0.2389, 0.25, 0.9616], ["Mg", "4c", 0.1239, 0.25, 0.6344], ["Te", "4c", 0.0213, 0.25, 0.4042], ["Te", "4c", 0.1923, 0.25, 0.7785], ["Te", "4c", 0.3849, 0.25, 0.5725]], "relaxed_in": "r²SCAN+rVV10", "starting_structure": "a calculated one from the Alexandria database"}, "values": {"electron_mass_mₑ": 0.42, "electron_masses_by_direction_mₑ": {"along b": 0.27, "along a": 0.47, "along c": 0.74}, "electron_density_of_states_mass_mₑ": 0.44, "effective_density_of_conduction_states_at_300_K_per_cm3": 7.3e+18, "conduction_bottom_at": "Γ", "distance_to_the_next_conduction_band_eV": 0.1, "hole_mass_mₑ": 0.95, "hole_masses_by_direction_mₑ": {"along c": 0.62, "along a": 1.1, "along b": 1.6}, "hole_density_of_states_mass_mₑ": 0.96, "effective_density_of_valence_states_at_300_K_per_cm3": 2.4e+19, "valence_top_at": "Γ", "distance_to_the_next_valence_band_eV": 0.0}, "ground_state": {"method": "r²SCAN+rVV10", "program": "dft", "energy_above_hull_meV_per_atom": 59, "magnetic_order": "none"}, "notes_on_the_results": {"notes": ["The remaining notes are on the crystal's structure and ground state.", "The ground state's band edges weren't searched for again with spin–orbit coupling, so its gap with that may be too wide."]}, "run_times": {"this_property": ["r²SCAN+rVV10 single point with band energies, 6 runs (24 atoms, 12 k-points): from 30 s (bands at 24 k-points) to 2.8 min (bands at 320 k-points) on 16 vCPUs (Intel Xeon), summing to 10 min.", "BoltzTraP2, band interpolation and Boltzmann transport (24 atoms, 10 bands, 391 irreducible k-points): 9 s on 4 vCPUs (AMD EPYC).", "Together these used 2.7 vCPU-hours."]}}